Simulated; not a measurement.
{"formula": "SrGe2F6", "space_group": "C2/c", "property": "orbital make-up of the electronic states", "method": {"name": "r²SCAN, with Löwdin's projections of the states", "program": "our DFT code", "known_error": "In our tests on 61 crystals, our DFT code and VASP agreed within 0.05 eV on a centre and 1 point on a share nine times in ten, but another choice of orbitals often changes a share by 10 to 60% of itself, and typically moves a centre by 0.1 eV, or by 0.3 for an early metal's d and 0.7 for a metal's p."}, "notes": ["Our DFT code projects the states on free atoms' orbitals, made orthogonal by Löwdin's method, and our own script averages over energy, so counts and shares are approximate.", "A shell's centre is the mean energy of the middle 80% of its filled states, over all its element's atoms, and its marks are the means around their 10% and 90% points. Its count includes its share of the bonds, so a formally empty shell has one too.", "What a shell has below the lowest energy that is counted, as in the 2s bands of N, O and F, is left out, so its count can be short.", "Energies are from the valence-band top, and states are counted down to −12 eV, or −17 for Ge 4s. A shell may have gaps between its marks, so its centre is a mean and needn't be a level. Weight in a distant band can pull a mark far out, and the centre too.", "The shares of the highest filled and the lowest empty state are means over any states that are degenerate with them. Those within 0.3 eV can differ, since a flatter band nearby can outweigh that state.", "The rest of the states lies in shells that aren't named, such as most elements' outer s, or in no orbital, as between the atoms. Most metals' empty p shells aren't projected on, so their neighbours' counts and shares take in part of that weight.", "The empty d shell of Sr is projected on for the shares, and not for the counts.", "The d shell of Sr is wide enough to take in part of the neighbours' states, so its weight in the filled states can be too high.", "The remaining notes are on the crystal's structure and ground state.", "The gap of a halide in r²SCAN is typically 25 to 35% too narrow, by our tests."], "values": {"filled_shells": {"Ge 4s": {"electrons_per_atom": 1.6, "centre_eV": -3.69, "lower_mark_eV": -7.8, "upper_mark_eV": -0.1}, "Ge 4p": {"electrons_per_atom": 1.0, "centre_eV": -3.15, "lower_mark_eV": -5.1, "upper_mark_eV": -0.2}, "F 2p": {"electrons_per_atom": 5.6, "centre_eV": -3.88, "lower_mark_eV": -5.8, "upper_mark_eV": -2.7}}, "shares_within_0.3_eV_of_the_valence_band_top_percent": {"Ge 4s": 48, "F 2p": 30, "Ge 4p": 18, "Sr 4d": 2, "the rest": 2}, "shares_within_0.3_eV_of_the_conduction_band_bottom_percent": {"Ge 4p": 70, "F 2p": 9, "Sr 4d": 3, "Ge 4s": 1, "the rest": 17}, "shares_of_the_highest_filled_state_percent": {"Ge 4s": 45, "F 2p": 30, "Ge 4p": 23, "Sr 4d": 2, "the rest": 1}, "shares_of_the_lowest_empty_state_percent": {"Ge 4p": 68, "F 2p": 8, "Sr 4d": 3, "the rest": 21}}, "structure": {"cell": {"a": 10.221, "b": 11.453, "c": 7.892, "beta": 132.78}, "sites": [["Sr", "4e", 0, 0.0772, 0.25], ["Ge", "8f", 0.1314, 0.3818, 0.1392], ["F", "8f", 0.1193, 0.0897, 0.6774], ["F", "8f", 0.1726, 0.2333, 0.259], ["F", "8f", 0.1812, 0.4427, 0.3958]], "relaxed_in": "r²SCAN", "starting_structure": "a calculated one from the Alexandria database"}, "ground_state": {"method": "r²SCAN", "program": "our DFT code", "energy_above_hull_meV_per_atom": 87, "magnetic_order": "none"}, "run_times": {"this_property": ["Our DFT code, r²SCAN single point with density of states, 2 runs (18 atoms, 80 k-points, 810-point k-mesh for the density of states): 43 to 51 s each on 16 vCPUs (AMD EPYC).", "Of these, the runs added for the analysis of the shells (methods run: r²SCAN) used 14 vCPU-minutes.", "Of these, the runs added for the analysis of the band edges (methods run: r²SCAN) used 11 vCPU-minutes.", "A calculation may also rest on runs that weren't added for it."]}}